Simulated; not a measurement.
{"formula": "Rb3CdNp2O9", "space_group": "P-3m1", "property": "effective masses", "method": {"name": "r²SCAN without spin–orbit coupling or phonons, as the bare bands' conductivity masses, averaged over each edge's carriers at 300 K", "program": "The DFT code and BoltzTraP2 26.3.1"}, "notes": ["A carrier's mass is the harmonic mean over directions.", "The distance to the next band is the least at one k-point, among the states within 0.1 eV of the edge.", "The masses are averaged over magnetic domains.", "The moments are held in their order, which a real crystal may have lost at 300 K. Another order, even of nearly the same energy, can halve or double a heavy mass.", "Values are capped at 50 mₑ. A heavier mass is only rough, and the interpolation's noise can make it far too light.", "In reality an actinide's 5f bands are much changed by spin–orbit coupling and by correlation, which are left out, so the figures for any edge that is made of them are only a rough guide.", "The remaining notes are on the crystal's structure and ground state.", "A partly filled 5f shell has several states in r²SCAN, and a calculation can end in one that is up to 0.1 eV per atom above the lowest, with another gap and another ranking of the magnetic orders.", "The ground state's moments on neptunium are the spins alone, without the orbital moments that spin–orbit coupling brings. The real moments on neptunium, and their order, may be quite different, or they may vanish.", "r²SCAN puts the filled 5f levels of neptunium too high and the empty ones too low, so the real gap may be much wider than r²SCAN's, as it was by 1.5 to 2 eV in our tests of three dioxides.", "With spin–orbit coupling a gap in r²SCAN is usually too narrow, so it needn't be nearer the real one than the gap without.", "r²SCAN can choose the wrong magnetic order, or give one to a crystal that really has none."], "caution": "Some of these results are doubtful; see the notes after them.", "structure": {"cell": {"a": 6.062, "c": 7.452}, "sites": [["Rb", "1a", 0, 0, 0], ["Rb", "2d", "1/3", "2/3", 0.344], ["Cd", "1b", 0, 0, 0.5], ["Np", "2d", "1/3", "2/3", 0.8338], ["O", "3e", 0.5, 0, 0], ["O", "6i", 0.1788, 0.8212, 0.684]], "relaxed_in": "r²SCAN", "starting_structure": "a calculated one from the Alexandria database"}, "values": {"electron_mass_mₑ": "over 50", "electron_masses_by_direction_mₑ": {"in the ab plane": "over 50", "along c": "over 50"}, "electron_density_of_states_mass_mₑ": 36, "effective_density_of_conduction_states_at_300_K_per_cm3": 5.4e+21, "distance_to_the_next_conduction_band_of_its_spin_eV": 0.01, "hole_mass_mₑ": "over 50", "hole_masses_by_direction_mₑ": {"in the ab plane": "over 50", "along c": "over 50"}, "hole_density_of_states_mass_mₑ": 29, "effective_density_of_valence_states_at_300_K_per_cm3": 3.9e+21, "distance_to_the_next_valence_band_of_its_spin_eV": 0.3}, "ground_state": {"method": "r²SCAN", "program": "dft", "energy_above_hull_meV_per_atom": 39, "magnetic_order": "antiferromagnetic"}, "notes_on_the_results": {"notes": ["Electrons: 5900 mₑ in the ab plane and 1400 along c, with a harmonic mean of 2800. Their density-of-states mass, with all bands and valleys, is 36.0 mₑ. At the edge's own wavevector, the next band of its spin lies 0.02 eV higher. Among the states within 0.1 eV of the edge, that vertical distance falls to about 0.01 eV.", "Holes: 6100 mₑ in the ab plane and over 100000 along c, with a harmonic mean of 9000. Their density-of-states mass, with all bands and valleys, is 28.8 mₑ. At the edge's own wavevector, the next band of its spin lies 0.52 eV lower. Among the states within 0.1 eV of the edge, that vertical distance falls to about 0.30 eV.", "The gap of these bands, 0.66 eV, is well under HSE06's, 2.60, so their edges may be other states than the real ones, or have other shapes.", "The magnetic cell is twice as large as the crystal's primitive cell. That folds the bands, so the next band can be the same one, brought from another wavevector.", "The remaining notes are on the crystal's structure and ground state.", "A distortion to a lower symmetry shifts atoms by up to 0.05 Å, which is averaged out in the structure that is given.", "The ground state's band edges weren't searched for again with spin–orbit coupling, so its gap with that may be too wide."], "on_the_method": {"known_error": "We have no test on magnets or on bands as narrow as its electrons' and holes', whose masses depend strongly on the functional, and whose real carriers often hop as small polarons."}}, "run_times": {"this_property": ["r²SCAN single point with band energies, 5 runs (30 atoms, 72 k-points, spin-polarised): from 44 s (bands at 1 k-point) to 11 min (bands at 320 k-points) on 16 vCPUs, summing to 21 min.", "BoltzTraP2, band interpolation and Boltzmann transport (30 atoms, 14 bands, 81 irreducible k-points): 4 s on 4 vCPUs (AMD EPYC).", "Together these used 5.7 vCPU-hours."]}}